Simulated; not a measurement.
{"formula": "Sr2LaCoMnO7", "space_group": "Cm", "property": "relaxed structure and formation energy", "method": {"name": "r²SCAN+U (U = 2.3 eV on Co and 1.7 eV on Mn)", "program": "dft", "known_error": "On oxides and halides with a U in our tests, it missed measured formation enthalpies by 0.03 eV per atom and volumes by 1% on average. Its competing phases and elements may have used one too. Put on one zero, their energies agreed within 0.13 meV per atom in nine of ten, but about one magnetic run in fifty ended in another state."}, "notes": ["A learned potential took the relaxation's first steps, and DFT finished it. No distortion of lower symmetry was looked for, except any that an order of spins or orbitals brings, so the crystal may be unstable against one.", "The hull is built from a list of measured and predicted phases of these elements, in the same method. Most of those were relaxed by a learned potential and then loosely by DFT, which in a few left the potential's cell as it was.", "The energies of the metals with a U, and of O₂, F₂ and Cl₂, each have a shift that is fitted to measured formation enthalpies.", "The states at the Fermi level are averaged over about 0.1 eV.", "A label such as Sr1 counts that element's sites, in the structure's order.", "The formation energy is relative to fcc Sr (ferromagnetic in r²SCAN, unlike the real metal; the moments lower that metal by about 8 meV per Sr atom), double hcp La, Co's fitted energy, Mn's fitted energy and O₂'s fitted energy.", "r²SCAN+U can choose the wrong magnetic order, or give one to a crystal that really has none.", "With a U, an order of the d orbitals can distort a crystal far more than it really does."], "caution": "Some of these results are doubtful; see the notes after them.", "values": {"formation_energy_eV_per_atom": -2.629, "energy_above_hull_meV_per_atom": 31, "band_gap_eV": 0.0, "states_at_fermi_level_per_eV_per_atom": 0.11, "unenhanced_sommerfeld_coefficient_mJ_per_K2_per_mol_of_atoms": 0.26, "density_g_per_cm3": 6.06, "volume_Å3_per_atom": 12.32, "magnetic_order": "ferromagnetic", "kind_of_order_is_decided_in_this_method": false, "net_moment_μB_per_formula_unit": 5.0, "dimensions_of_bonding": 3, "is_polar": true, "nearest_neighbours_Å": {"Mn–O": 1.89, "Co–O": 1.92, "La–O": 2.42, "Sr–O": 2.46}, "neighbours": {"Sr1": "9 O (1 at 2.46, 4 at 2.55 and 4 at 2.74 Å)", "Sr2": "12 O at 2.71 to 2.80 Å [SrO₁₂ cuboctahedron]", "La": "9 O at 2.42 to 2.76 Å", "Co": "6 O at 1.92 to 2.01 Å [CoO₆ octahedron, angles 87 to 93°]", "Mn": "6 O (1 at 1.89, 4 at 1.92 and 1 at 2.02 Å) [MnO₆ octahedron]", "O1": "1 Mn at 2.02 Å, 1 La at 2.42 Å and 4 Sr at 2.74 Å", "O2": "1 Mn at 1.89 Å, 1 Co at 1.95 Å (Mn–O–Co 180°) and 4 Sr (1 at 2.71, 2 at 2.72 and 1 at 2.73 Å)", "O3": "1 Co at 2.01 Å, 1 Sr at 2.46 Å and 4 La (1 at 2.71, 2 at 2.73 and 1 at 2.76 Å)", "O4": "2 Co at 1.92 and 1.93 Å (174° apart), 2 La at 2.51 and 2.53 Å and 2 Sr at 2.79 and 2.80 Å", "O5": "2 Mn at 1.92 Å (179° apart) and 4 Sr (2 at 2.55 and 2 at 2.72 Å)"}, "shortest_distances_of_other_pairs_Å": {"Sr–Mn": 3.2, "La–Co": 3.21, "Sr–Co": 3.32, "Sr–Sr": 3.6, "Sr–La": 3.66, "Co–Mn": 3.84, "La–La": 3.84, "Co–Co": 3.84, "Mn–Mn": 3.84}, "lowest_mixture_of_other_formulas": [{"formula": "Sr7Mn4O15", "space_group": "P2_1/c", "share_of_atoms": 0.542, "formation_energy_eV_per_atom": -2.709, "structure_is_from": "the Materials Project"}, {"formula": "LaCoO3", "space_group": "R-3c", "share_of_atoms": 0.312, "formation_energy_eV_per_atom": -2.546, "structure_is_from": "the Materials Project"}, {"formula": "SrLaCoO4", "space_group": "C2/m", "share_of_atoms": 0.146, "formation_energy_eV_per_atom": -2.724, "structure_is_from": "our own calculations"}], "energy_above_that_mixture_meV_per_atom": 31}, "structure": {"cell": {"a": 5.441, "b": 5.433, "c": 10.364, "beta": 105.11}, "sites": [["Sr", "2a", 0, 0, 0], ["Sr", "2a", 0.1777, 0, 0.3601], ["La", "2a", 0.3648, 0, 0.7256], ["Co", "2a", 0.7765, 0, 0.5532], ["Mn", "2a", 0.584, 0, 0.1693], ["O", "2a", 0.4839, 0, 0.9676], ["O", "2a", 0.6781, 0, 0.3582], ["O", "2a", 0.8749, 0, 0.7544], ["O", "4b", 0.0311, 0.2497, 0.5629], ["O", "4b", 0.3334, 0.25, 0.1679]], "relaxed_in": "r²SCAN+U (U = 2.3 eV on Co and 1.7 eV on Mn)", "before_relaxation": {"source": "a calculated one from the Alexandria database", "space_group": "I4mm", "cell": {"a": 3.884, "c": 20.202}, "sites": [["Sr", "2a", 0, 0, 0], ["Sr", "2a", 0, 0, 0.1796], ["La", "2a", 0, 0, 0.3642], ["Co", "2a", 0, 0, 0.778], ["Mn", "2a", 0, 0, 0.5848], ["O", "2a", 0, 0, 0.4819], ["O", "2a", 0, 0, 0.6811], ["O", "2a", 0, 0, 0.8776], ["O", "4b", 0, 0.5, 0.0837], ["O", "4b", 0, 0.5, 0.2838]]}}, "notes_on_the_results": {"notes": ["The crystal's structure is within 0.1 Å of space group I4mm.", "The crystal's relaxation began in space group I4mm with 12 atoms in the primitive cell, and didn't keep that symmetry.", "Through its 9 O, Sr1 shares faces with 5 Sr and 4 Mn, edges with 4 La, and corners with 8 Sr and 1 Co. Through its 12 O, Sr2 shares faces with 5 Sr, 1 La, 4 Co and 4 Mn, and corners with 8 Sr and 4 La. Through its 9 O, La shares faces with 1 Sr, 4 La and 4 Co, edges with 4 Sr, and corners with 4 Sr, 4 La and 1 Mn. Through its 6 O, Co shares faces with 4 Sr and 4 La, and corners with 1 Sr, 4 Co (Co–O–Co 174°) and 1 Mn. Through its 6 O, Mn shares faces with 8 Sr, and corners with 1 La, 1 Co and 4 Mn (Mn–O–Mn 179°).", "No other structure of this formula was found to lie lower.", "The magnetic order is undecided, since the lowest states are too close to rank with confidence.", "Occupations of the d shells' natural orbitals, out of 1 for each spin, with U = 2.3 eV on Co and 1.7 eV on Mn: Co, majority 1.00 × 3, 0.79 × 2 and minority 0.99 × 2, 0.23 × 2, 0.12; Mn, majority 1.00, 0.99 × 2, 0.55, 0.54 and minority 0.28, 0.27, 0.14, 0.13 × 2.", "The electrons with a U may settle in several states, and this is the lowest that a search found in this cell. The orbitals with a U have less symmetry than the starting structure, and the atoms were free to follow.", "The crystal comes out as a metal with its U, which suits insulators: a U favours moments, and an order of charges or orbitals that would open a gap can be missed."]}, "run_times": {"relaxation_and_ground_state": ["The learned potential PET-OMat, first guess at the structure, which DFT may not use (12 atoms): 11 s on 4 vCPUs (AMD EPYC).", "r²SCAN+U single point, 19 runs (12 atoms): from 18 s (72 k-points, spin-polarised) to 56 s (75 k-points, spin-polarised) on 4 vCPUs (AMD EPYC), summing to 11 min.", "r²SCAN+U single point, 17 runs (spin-polarised): from 26 s (12 atoms, 192 k-points, light settings) to 18 min (48 atoms, 196 k-points) on 16 vCPUs, summing to 48 min.", "r²SCAN+U search for the lowest filling of the orbitals, 3 runs (12 atoms, spin-polarised, light settings): from 25 s (18 k-points) to 8.0 min (25 k-points) on 4 vCPUs (AMD EPYC), summing to 14 min.", "r²SCAN+U relaxation, 8 runs (spin-polarised): from 55 s (12 atoms, 300 k-points, 6 steps) to 29 min (48 atoms, 75 k-points, 14 steps) on 16 vCPUs (AMD EPYC), summing to 54 min.", "r²SCAN+U single point with band energies, 2 runs (12 atoms, 648 k-points, spin-polarised): 70 s (bands at 35 k-points) and 94 s (bands at 421 k-points) on 16 vCPUs (AMD EPYC).", "Together these used 29 vCPU-hours."]}}